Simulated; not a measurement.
{"formula": "Ba2TmNbO6", "space_group": "Fm-3m", "property": "point defect", "of": {"defect": "O vacancy"}, "method": {"name": "DD-RSH-CAM supercell at one k-point, with the atoms held where r²SCAN left them after a search in PBEsol, and corrected for its size", "program": "VASP 6.6.1, with our DFT code for the band gap and the permittivities, and pydefect 0.10.1 for the correction", "known_error": "Seven anion vacancies' levels were 0.2 eV from measured ones on average."}, "notes": ["Charges from +2 to 0 were calculated, in a supercell of 60 atoms whose images lie 10.3 Å apart. There, at one mean-value k-point, away from Γ, VASP relaxed seven defect structures with PBEsol, and then, with r²SCAN, the best at each charge that the defect held. A relaxation stops, often at its first step in the second functional, once it is predicted to gain under 4 meV more in the first or 8 meV in the second, and that gain is counted. One that runs out of steps may have up to 50 meV left. The size correction (after Kumagai and Oba) uses a static permittivity of 45.", "The remaining notes are on the crystal's structure and ground state.", "Tm is calculated as trivalent, with its 4f electrons held in the core, so their moment and levels are left out. Its PAW file is pslibrary's, regenerated with an added f projector that was set by agreement with VASP.", "Tm's empty 4f level may really lie below the conduction band, and narrow the gap.", "The gap in r²SCAN is usually too narrow, unless a real 4f level lies inside it."], "caution": "Some of these results are doubtful; see the notes after them.", "values": {"host_band_gap_eV": 5.62, "stable_charges": [2, 1, 0], "further_charges_may_be_stable": true, "transition_levels": [{"charges": "+2/+1", "above_valence_band_eV": 4.09, "below_conduction_band_eV": 1.53}, {"charges": "+1/0", "above_valence_band_eV": 4.87, "below_conduction_band_eV": 0.75}]}, "structure": {"cell": {"a": 8.396}, "sites": [["Ba", "8c", 0.25, 0.25, 0.25], ["Tm", "4a", 0, 0, 0], ["Nb", "4b", 0.5, 0.5, 0.5], ["O", "24e", 0.2622, 0, 0]], "relaxed_in": "r²SCAN", "starting_structure": "a calculated one from the Materials Project"}, "ground_state": {"method": "r²SCAN", "program": "our DFT code", "energy_above_hull_meV_per_atom": 0, "magnetic_order_without_4f_moments": "none"}, "notes_on_the_results": {"notes": ["VASP then ran DD-RSH-CAM on three of the defect's structures and on the perfect cell, with the atoms held. Those are the states that were stable in r²SCAN or might become so, and the hybrid hasn't tested any other charge. The valence-band top is the perfect cell's highest level, moved by r²SCAN's step from its k-point to the true top, and the gap of 5.6 eV is DD-RSH-CAM's by our DFT code. The 4f electrons of Tm are held in the core, so any band edge, level or trapping that they would bring is left out. DD-RSH-CAM's share of exact exchange falls from 100% at short range to 22% at long range, which is the inverse of the crystal's electronic permittivity, and is half way between at 0.3 Å. Where a band edge is made of d levels whose shell isn't full, DD-RSH-CAM's gap can be far too wide: by 1 to 3 eV in the monoxides from MnO to NiO (Liu et al., 2020, J. Phys.: Condens. Matter 32, 015502). In our tests it is 0.7 eV too wide in TiO₂, whose shell is empty, and in LiCoO₂, whose cobalt has no moment, it is 6.5 eV where HSE06 gives 4.2.", "As the Fermi level rises through the gap, the defect's charge goes from +2 to +1, then 0. (+2/+1) lies 4.09 eV above the valence-band top and 1.53 eV below the conduction-band bottom. (+1/0) lies 4.87 eV above the valence-band top and 0.75 eV below the conduction-band bottom. No negative state was found to be stable in the gap.", "Counting from the valence-band top, the study from r²SCAN's energies, in HSE06's gap of 4.5 eV, has (+2/+1) at 3.37 eV; (+1/0) at 4.14 eV. That puts (+2/+1) 1.13 eV and (+1/0) 0.36 eV below HSE06's conduction-band bottom.", "At a charge of +2, its nearest Nb (at first 2.00 Å away) moves about 0.15 Å outwards, and its nearest Tm (at first 2.20 Å away) moves about 0.1 Å outwards. At a charge of +1, with one unpaired electron and 56% of the atoms' spin on one Nb and one Tm, its nearest Nb (at first 2.00 Å away) moves about 0.05 Å outwards, and its nearest Tm (at first 2.20 Å away) moves about 0.05 Å outwards. At a charge of 0, its nearest Nb (at first 2.00 Å away) moves by under 0.05 Å on average, and its nearest Tm (at first 2.20 Å away) moves by under 0.05 Å on average.", "No run was made at a negative charge, since the search stops where PBEsol shows no level of the defect's own for more electrons, so such a state isn't ruled out.", "Another form of this crystal is 1 meV per atom lower, so this one may be unstable to a distortion that this supercell can't hold."]}, "run_times": {"this_property": ["Our DFT code, r²SCAN DFPT permittivity and Born charges with their ground state (10 atoms, 4×4×4 k-mesh, 4×4×4 k-mesh for the field's response in a reduced basis, 8×8×8 k-mesh for the sum of the electric susceptibility): 90 s on 4 vCPUs (AMD EPYC).", "Our DFT code, RPA@r²SCAN dielectric matrix at one q-point with its ground state (10 atoms, 4 k-points, 1,328 empty bands, 150 eV screening cutoff): 17 s on 16 vCPUs (Intel Xeon).", "Our DFT code, DD-RSH-CAM single point (10 atoms, 4×4×4 k-mesh): 15 s on 16 vCPUs (AMD EPYC).", "Our DFT code, r²SCAN single point (10 atoms, 4×4×4 k-mesh): 6 s on 4 vCPUs (AMD EPYC).", "Our DFT code, HSE06 single point (10 atoms, 4×4×4 k-mesh): 11 s on 16 vCPUs (AMD EPYC).", "Our DFT code, r²SCAN single point with band energies (10 atoms, 5×5×5 k-mesh, bands at 4 k-points): 5 s on 4 vCPUs (AMD EPYC).", "Our DFT code, r²SCAN DFPT Γ-point phonons, permittivity and Born charges with their ground state (10 atoms, 4×4×4 k-mesh, 4×4×4 k-mesh for the field's response in a reduced basis, 8×8×8 k-mesh for the sum of the electric susceptibility): 3.4 min on 4 vCPUs (AMD EPYC).", "pydefect, finite-size charge corrections, 8 runs: 2 to 3 s each on 4 vCPUs, summing to 17 s.", "Its runs, timed or not, include those on the perfect crystal, and the semilocal search for the defect's structures."]}}